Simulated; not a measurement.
{"formula": "Pd2Cu", "space_group": "P6_3/mmc", "property": "electric field gradients and quadrupole couplings", "method": {"name": "r²SCAN", "program": "our DFT code", "known_error": "In our tests on 74 crystals, 83 quadrupole couplings of various elements lay typically 10% from the measured ones, and within 25% four times in five, though small ones can be far off."}, "notes": ["The gradients are for atoms at rest. Vzz is the tensor's principal value of largest size. A coupling is the size of eQVzz/h, for the isotope's tabulated quadrupole moment Q (Stone, IAEA, INDC(NDS)-0833, 2021). A site's number counts its element's sites in the structure's order."], "caution": "Some of these results are doubtful; see the notes after them.", "values": {"sites": {"Pd1": {"Vzz_1e21_V_per_m2": 4.35, "asymmetry": 0.0, "isotope": "105Pd", "quadrupole_coupling_size_MHz": 69.4, "highest_NQR_line_MHz": 20.8}, "Pd2": {"Vzz_1e21_V_per_m2": 3.23, "asymmetry": 0.0, "isotope": "105Pd", "quadrupole_coupling_size_MHz": 51.5, "highest_NQR_line_MHz": 15.5}, "Cu": {"Vzz_1e21_V_per_m2": 0.7, "asymmetry": 0.0, "Vzz_axis": "along c (towards a neighbouring Pd)", "isotope": "63Cu", "quadrupole_coupling_size_MHz": 3.73, "highest_NQR_line_MHz": 1.86}}}, "structure": {"cell": {"a": 4.317, "c": 5.203}, "sites": [["Pd", "2a", 0, 0, 0], ["Pd", "2c", "1/3", "2/3", 0.25], ["Cu", "2d", "1/3", "2/3", 0.75]], "relaxed_in": "r²SCAN", "starting_structure": "a calculated one from the Open Quantum Materials Database"}, "ground_state": {"method": "r²SCAN", "program": "our DFT code", "energy_above_hull_meV_per_atom": 67, "magnetic_order": "none"}, "notes_on_the_results": {"notes": ["By Löwdin's projections, Cu's d orbitals hold 9.76 electrons, and dxy + dx²−y² − (dxz + dyz)/2 − dz² is 0.00, with z along the axis of Vzz. These counts move charge from anions to cations, so they compare only between sites with like neighbours, and to about 0.03 electron. A positive imbalance makes Vzz more positive, but uneven p orbitals, which aren't counted, often outweigh it.", "The gradient at Pd1 and Pd2 is what is left of large parts that cancel. In our repeats of gradients over 0.3 × 10²¹ V/m² that passed our other checks, our DFT code's and VASP's sizes differed by over a quarter at 3 of 36 sites of Pd and 12 of 55 of Pt.", "At Pd1 and Pd2, a coarser mesh of k-points may change the gradient by up to a quarter, or by 0.04 × 10²¹ V/m² where it is small.", "The remaining notes are on the crystal's structure and ground state.", "Another structure of this formula, one from Alexandria in space group I4/mmm, lies 66 meV per atom below the crystal."]}, "run_times": {"this_property": ["Our DFT code, r²SCAN single point with electric field gradients, 2 runs (6 atoms): 34 s (2,700 k-points) and 52 s (5,776 k-points) on 4 vCPUs (Intel Xeon).", "Our DFT code, r²SCAN single point (6 atoms, 1,440 k-points): 19 s on 4 vCPUs (Intel Xeon).", "Together these used 7.0 vCPU-minutes."]}}